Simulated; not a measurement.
{"formula": "CsCuUTe3", "space_group": "Cmcm", "property": "Bader charges", "method": {"name": "r²SCAN+rVV10, with Bader's analysis of the density", "program": "our DFT code", "known_error": "In our tests on over 100 crystals, our DFT code's and VASP's mean charges of an element differed by 0.01 e in the median, and by about 0.3 e at most, in perchlorates, where our DFT code's match a calculation with all the electrons."}, "notes": ["Sites are numbered by element in the order of the structure's list, and are given only where an element's atoms differ by 0.05 e or more.", "A Bader charge is not an oxidation state: in a salt it's usually smaller, and in an alloy it also counts how the atoms share the space.", "Our own script averages the atoms' charges, and gives any maximum of the density on a bond between two like atoms of a non-metal or metalloid to those atoms.", "The values leave out spin–orbit coupling.", "The remaining notes are on the crystal's structure and ground state.", "A partly filled 5f shell has several states in r²SCAN, and a calculation can end in one that is up to 0.1 eV per atom above the lowest, with another gap and another ranking of the magnetic orders.", "The ground state's moments on uranium are the spins alone, without the orbital moments that spin–orbit coupling brings. The real moments on uranium, and their order, may be quite different, or they may vanish.", "With moments on an open 5f shell, the gap in r²SCAN+rVV10 was typically one to two thirds of HSE06's in our tests, both without spin–orbit coupling, which may narrow them.", "r²SCAN+rVV10 can choose the wrong magnetic order, or give one to a crystal that really has none."], "caution": "The crystal's structure or ground state is in some doubt; see the notes after the results.", "values": {"mean_charges_e": {"Cs": 0.78, "Cu": 0.17, "U": 1.77, "Te": -0.9}, "charges_of_unlike_sites_e": {"Te1": -0.85, "Te2": -0.93}, "mean_basin_volumes_Å3": {"Cs": 38.4, "Cu": 16.4, "U": 22.3, "Te": 43.7}}, "structure": {"cell": {"a": 4.34, "b": 16.757, "c": 11.455}, "sites": [["Cs", "4c", 0, 0.2583, 0.25], ["Cu", "4c", 0, 0.535, 0.25], ["U", "4a", 0, 0, 0], ["Te", "4c", 0, 0.9429, 0.25], ["Te", "8f", 0, 0.3769, 0.562]], "relaxed_in": "r²SCAN+rVV10", "starting_structure": "a calculated one from the Materials Project"}, "ground_state": {"method": "r²SCAN+rVV10", "program": "our DFT code", "energy_above_hull_meV_per_atom": 0, "magnetic_order": "antiferromagnetic"}, "notes_on_the_results": {"notes": ["The remaining notes are on the crystal's structure and ground state.", "The ground state's band edges weren't searched for again with spin–orbit coupling, so its gap with that may be too wide."]}, "run_times": {"this_property": ["Our DFT code, r²SCAN+rVV10 single point with Bader charges (24 atoms, 72 k-points, spin-polarised): 19 min on 16 vCPUs (AMD EPYC)."]}}